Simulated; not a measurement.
{"formula": "Ca3Pd2", "space_group": "R-3", "property": "lattice thermal conductivity", "of": {"temperature_K": 300}, "method": {"name": "the phonons' Boltzmann equation with three-phonon, four-phonon and isotope scattering but none by electrons, and wave-like tunnelling between branches, on forces from r²SCAN", "program": "The DFT code, phono3py 4.13 and FourPhonon 1.3, with our own scripts for the force constants", "known_error": "In our test on six metals, against the lattice's part in published calculations that have the electrons' scattering, three came within 15% and three were about 2 to 4 times too high, and four carbides and nitrides that we checked for their high values were 4 to 9 times too high."}, "notes": ["The conductivity is a mean over directions, for the perfect lattice as it is at 0 K, whether or not that survives to this temperature.", "The force constants were fitted to the forces in 92 randomly displaced supercells, without the long-range forces of Born charges, which need a gap.", "In r²SCAN the crystal has no gap, or one of under 0.1 eV. Heat that electrons carry, which is most of a good metal's, is left out, and so is their scattering of phonons. In our test, InAs, InSb and black phosphorus, whose calculated gaps are under 0.1 eV, came within 13% of their measured conductivities. Cu, TiC and θ-TaN came within 15% of the lattice's part in published calculations that have that scattering, but W was 4 times as high. Al was about 2 to 3.5 times as high as published even without it.", "The strongest bonds set the cubic forces' share, which says little of a loosely held atom.", "The carriers' medians are weighted by the heat that each mode carries, and that of the free path needn't be the product of the other two. These medians follow whichever modes still carry the heat, so more scattering can raise them.", "Branches are counted from the lowest at each wavevector.", "The phonons' mesh has 441 wavevectors, and a listed mode's share of the heat is that of all its equivalent wavevectors together. The modes nearest Γ also stand for the longer waves that the mesh misses, so their shares, and those of the lowest frequencies, depend on the mesh.", "Tunnelling between branches is in the conductivity, and is left out of the shares of the heat and of the medians. Tunnelling isn't calculated again for any figure in grains, with one isotope or without four-phonon scattering.", "The grains' walls are taken to scatter every phonon.", "The heat capacity and the diffusivity too are the vibrations' alone.", "The supercells' electrons are smeared by 0.2 eV, which weakens any anomaly that comes from the Fermi surface.", "Wavevectors q are in the reciprocal axes of the conventional cell."], "structure": {"cell": {"a": 8.92, "c": 16.885}, "sites": [["Ca", "3a", 0, 0, 0], ["Ca", "6c", 0, 0, 0.2036], ["Ca", "18f", 0.0118, 0.2616, 0.5933], ["Pd", "18f", 0.0212, 0.6094, 0.5657]], "relaxed_in": "r²SCAN", "starting_structure": "a calculated one from the Materials Project"}, "values": {"conductivity_W_per_m_K": 1.2, "conductivity_by_axis_W_per_m_K": {"a": 1.2, "b": 1.2, "c": 1.3}, "isotopically_pure_conductivity_W_per_m_K": 1.2, "conductivity_in_100_nm_grains_W_per_m_K": 0.93, "lattice_thermal_diffusivity_mm2_per_s": 0.8, "isochoric_heat_capacity_MJ_per_m3_K": 1.55, "heat_carriers": {"median_free_path_nm": 27, "median_speed_km_per_s": 2.0, "median_lifetime_ps": 14, "percent_of_heat_capacity_that_carries_half_the_heat": 0.54}, "frequency_below_which_heat_is_carried_cm-1": {"50%": 33, "90%": 83}, "percent_of_heat_by_frequency_cm-1": {"0 to 20": 18, "20 to 40": 52, "40 to 60": 17, "60 to 80": 3, "80 to 100": 2, "100 to 120": 0, "120 to 140": 2, "140 to 160": 3, "over 160": 4}, "percent_of_heat_by_branch": {"1": 30, "2": 28, "3": 27, "4": 1, "5": 1, "6": 1, "7 to 45": 12}, "modes_that_carry_the_most_heat": [{"branch": 3, "at": "q = (1/7, 0, 0)", "equivalent_wavevectors": 6, "frequency_cm-1": 24, "speed_km_per_s": 3.6, "lifetime_ps": 24, "percent_of_heat": 7.2}, {"branch": 1, "at": "q = (1/7, 0, 0)", "equivalent_wavevectors": 6, "frequency_cm-1": 12, "speed_km_per_s": 2.0, "lifetime_ps": 54, "percent_of_heat": 5.1}, {"branch": 2, "at": "q = (1/7, 0, 0)", "equivalent_wavevectors": 6, "frequency_cm-1": 14, "speed_km_per_s": 2.2, "lifetime_ps": 40, "percent_of_heat": 4.5}, {"branch": 3, "at": "q = (1/7, 0, 1/3)", "equivalent_wavevectors": 6, "frequency_cm-1": 34, "speed_km_per_s": 3.4, "lifetime_ps": 18, "percent_of_heat": 4.3}, {"branch": 3, "at": "q = (0, 1/7, 1/3)", "equivalent_wavevectors": 6, "frequency_cm-1": 35, "speed_km_per_s": 3.3, "lifetime_ps": 18, "percent_of_heat": 4.3}, {"branch": 3, "at": "q = (0, 0, 1/3)", "equivalent_wavevectors": 2, "frequency_cm-1": 27, "speed_km_per_s": 3.9, "lifetime_ps": 22, "percent_of_heat": 3.2}, {"branch": 2, "at": "q = (1/7, 0, 1/3)", "equivalent_wavevectors": 6, "frequency_cm-1": 20, "speed_km_per_s": 2.1, "lifetime_ps": 25, "percent_of_heat": 2.4}, {"branch": 1, "at": "q = (0, 1/7, 1/3)", "equivalent_wavevectors": 6, "frequency_cm-1": 17, "speed_km_per_s": 1.9, "lifetime_ps": 29, "percent_of_heat": 2.3}], "heat_capacity_weighted_anharmonic_linewidth_percent_of_frequency": 2.6, "cubic_forces_at_classical_thermal_displacements_percent_of_harmonic": 19, "four_phonon_percent_of_heat_carrying_phonons_scattering": 6, "tunnelling_percent_of_conductivity": 14}, "ground_state": {"method": "r²SCAN", "program": "dft", "energy_above_hull_meV_per_atom": 0, "magnetic_order": "none"}, "notes_on_the_results": {"notes": ["The conductivity would be 6% higher without four-phonon scattering, and unchanged in the relaxation-time approximation.", "Our own correction for the longest sound waves, which phono3py's mesh samples poorly, gives 15% of the conductivity.", "A separate calculation of its harmonic spectrum, by frozen waves, found no imaginary mode at its own wavevectors."]}, "run_times": {"this_property": ["Drawing of randomly displaced supercells: 1 s on 4 vCPUs (Intel Xeon).", "r²SCAN single point, 96 runs: from 40 s (45 atoms, 18 k-points) to 8.7 min (75 atoms, 24 k-points) on 16 vCPUs, summing to 3.9 h.", "phono3py and FourPhonon, phonon Boltzmann transport with three-phonon scattering and randomly sampled four-phonon processes, after a fit of force constants to given forces (15 atoms, 441 three-phonon q-points): 4.9 min on 16 vCPUs (Intel Xeon).", "Together these used 63 vCPU-hours."]}}